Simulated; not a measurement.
{"formula": "NaSr2Cd2Sb3", "space_group": "Pnma", "property": "band gap", "method": {"name": "HSE06, without phonons or spin–orbit coupling, but for the values that name the coupling", "program": "dft", "known_error": "In our tests on 27 semiconductors to which it gave under 1 eV, HSE06 missed the measured gap by 0.2 eV on average."}, "notes": ["The change that spin–orbit coupling makes to the gap is from HSE06 made self-consistent with it.", "HSE06's band edges weren't searched for again with the coupling, so its gap with that may really be narrower.", "In our tests on 16 gaps under 4 eV, HSE06 with the coupling was 0.2 eV narrower than measured on average, and it can be 1 eV narrower in an ionic crystal."], "caution": "The crystal's structure or ground state is in some doubt; see the notes after the results.", "values": {"band_gap_eV": 0.73, "gap_type": "direct", "valence_top_at": "Γ", "conduction_bottom_at": "Γ", "least_direct_gap_eV": 0.73, "band_gap_with_spin_orbit_eV": 0.53, "least_direct_gap_with_spin_orbit_eV": 0.53}, "structure": {"cell": {"a": 12.626, "b": 4.769, "c": 16.154}, "sites": [["Na", "4c", 0.0982, 0.25, 0.0528], ["Sr", "4c", 0.1261, 0.25, 0.7868], ["Sr", "4c", 0.3933, 0.25, 0.9271], ["Cd", "4c", 0.144, 0.25, 0.2836], ["Cd", "4c", 0.1932, 0.25, 0.5803], ["Sb", "4c", 0.3019, 0.25, 0.4241], ["Sb", "4c", 0.3688, 0.25, 0.6917], ["Sb", "4c", 0.4286, 0.25, 0.1312]], "relaxed_in": "r²SCAN+rVV10", "starting_structure": "a calculated one from the Materials Cloud three-dimensional crystals database, as copied in the data set Massive Atomic Diversity"}, "ground_state": {"method": "r²SCAN+rVV10", "program": "dft", "energy_above_hull_meV_per_atom": 0, "band_gap_eV": 0.52, "band_gap_with_spin_orbit_eV": 0.36, "magnetic_order": "none"}, "notes_on_the_results": {"notes": ["The remaining notes are on the crystal's structure and ground state.", "The ground state's band edges weren't searched for again with spin–orbit coupling, so its gap with that may be too wide."]}, "run_times": {"this_property": ["HSE06 single point with band energies (32 atoms, 6 k-points, bands at 4 k-points): 56 s on 32 vCPUs (AMD EPYC).", "HSE06 single point (32 atoms, 6 k-points): 29 s on 32 vCPUs (AMD EPYC).", "HSE06+SOC single point (32 atoms, 6 k-points): 2.9 min on 32 vCPUs (AMD EPYC).", "Together these used 2.3 vCPU-hours."]}}